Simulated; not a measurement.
{"series": "Co(CH2CHCH2)(CO)2*, on the clean faces of conductors", "what_changes": "the face", "about": "These values are gathered from the members' own records, and the series may have further members that aren't given here. A pair of members is compared in the methods that have both. The methods disagree on it if two put it in opposite orders, each by more than any stated margin, and it's otherwise too close to tell if one is within that margin. Signs are counted likewise. A percentage is null where the mean size is within the margin. Agreement between methods doesn't show that they're right.", "quantities": [{"quantity": "the energy of Co(solid) + 5 CH4(g) + 2 H2O(g) → Co(CH2CHCH2)(CO)2* + 9.5 H2(g), in eV", "methods_and_checks": ["Plane-wave PAW DFT. rev-vdW-DF2 made the structures and vibrations, from starts that learned potentials proposed, and r²SCAN+rVV10, optB88-vdW and RPBE are single points on those structures. optB88-vdW is close kin to rev-vdW-DF2, so their agreement shows little, and RPBE has no dispersion, so it binds large fragments too weakly. A star marks what is adsorbed. Each fragment is alone in its cell on a clean face, where a film that grows is crowded and rough. Energies are electronic, with no zero-point energy unless they say so. Against 9 binding energies of H, O and small molecules on Ru, Rh and Ir, derived from measurements, the mean absolute error was 0.33 eV (29% of the mean size) in rev-vdW-DF2, 0.49 (43%) in r²SCAN+rVV10, 0.33 (29%) in optB88-vdW and 0.29 (25%) in RPBE. In rev-vdW-DF2, all of them were too strong. RPBE's error is mostly that of NH₃ and two alkanes, which it binds too weakly or not at all. In rev-vdW-DF2, 7 differences between them of over 0.2 eV (0.61 on average) were 25% off, and 100% had the right sign. So rev-vdW-DF2 missed our pass mark (0.2 eV and 25%, with differences under 50% off and 85% right in sign). Trends between faces are barely tested. No measured case had a halogen, a precursor or a large ligand, or was on Mo or a compound. In all 26 whole reactions that were checked against tabulated enthalpies (of metal halides, carbonyls and RuO₄), all four methods put the way from the gaseous precursor to the film too far uphill, by a mean 1.6 to 1.9 eV a molecule (47% to 57% of the mean size). Their spread doesn't show this error, and how it's shared among the steps is unknown."], "members": [{"member": "Co(0001)", "note": "It changes the cell's moment by -2.1 μB in rev-vdW-DF2, but by +0.0 in r²SCAN+rVV10, so their magnetic states may differ.", "rev-vdW-DF2": 4.92, "r²SCAN+rVV10": 5.93, "optB88-vdW": 4.87, "RPBE": 7.35}, {"member": "CoAl(110)", "note": "It has a moment, but r²SCAN+rVV10 would make the whole slab a magnet. So that method ran without spin, and its energy includes rev-vdW-DF2's change with spin, of -0.03 eV.", "rev-vdW-DF2": 4.35, "r²SCAN+rVV10": 5.08, "optB88-vdW": 4.32, "RPBE": 6.28}, {"member": "CoSi(100)", "rev-vdW-DF2": 4.44, "r²SCAN+rVV10": 5.31, "optB88-vdW": 4.28, "RPBE": 6.36}, {"member": "CoSi₂(110)", "rev-vdW-DF2": 4.82, "r²SCAN+rVV10": 5.6, "optB88-vdW": 4.62, "RPBE": 6.5}, {"member": "CoSi₂(111)", "note": "In DFT 2 of its 6 starts didn't stay whole, and the lowest of those became Co(CH2CHCH2)(CO)* + CO*, so this minimum may be a high and short-lived one, whose energy is no guide to how strongly the face binds it.", "rev-vdW-DF2": 5.6, "r²SCAN+rVV10": 6.32, "optB88-vdW": 5.44, "RPBE": 7.34}], "agreement": {"margin": 0.05, "all methods but RPBE": {"on_each_member's_sign": {"agree": 5, "disagree": 0}, "on_each_pair's_order": {"agree": 9, "disagree": 0, "too_close_to_tell": 1}}, "all methods": {"on_each_member's_sign": {"agree": 5, "disagree": 0}, "on_each_pair's_order": {"agree": 8, "disagree": 0, "too_close_to_tell": 2}}, "r²SCAN+rVV10 against rev-vdW-DF2": {"on_each_member's_sign": {"agree": 5, "disagree": 0}, "on_each_pair's_order": {"agree": 10, "disagree": 0}, "mean_difference": 0.822, "mean_absolute_difference_as_percent_of_the_mean_size": 17.0, "mean_absolute_difference_in_changes_between_members_as_percent_of_their_mean_size": 24.2}, "optB88-vdW against rev-vdW-DF2": {"on_each_member's_sign": {"agree": 5, "disagree": 0}, "on_each_pair's_order": {"agree": 9, "disagree": 0, "too_close_to_tell": 1}, "mean_difference": -0.12, "mean_absolute_difference_as_percent_of_the_mean_size": 2.5, "mean_absolute_difference_in_changes_between_members_as_percent_of_their_mean_size": 15.1}, "RPBE against rev-vdW-DF2": {"on_each_member's_sign": {"agree": 5, "disagree": 0}, "on_each_pair's_order": {"agree": 9, "disagree": 0, "too_close_to_tell": 1}, "mean_difference": 1.94, "mean_absolute_difference_as_percent_of_the_mean_size": 40.2, "mean_absolute_difference_in_changes_between_members_as_percent_of_their_mean_size": 56.7}}}]}